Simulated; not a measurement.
{"property": "how strain changes a point defect's energies", "host": "B2 RuAl", "formula": "RuAl", "defect": "Mg on a site of Al", "symbol": "Mg_Al", "method": "Plane-wave PAW DFT, in a supercell of 128 sites with 6×6×6 k-points, Methfessel–Paxton smearing of 0.2 eV and the defect's own symmetry, at 0 K and without vibrations, dispersion or spin–orbit coupling. It started on that site and was rattled and relaxed, and no other site was searched. PBEsol relaxed the atoms to 0.005 eV/Å without strain, and to 0.01 at each strain of the series. r²SCAN and RPBE each moved the atoms again, without strain. Each method has its own lattice and elastic constants, and its cutoff's middle is 390 eV in PBEsol, 450 eV in r²SCAN and 390 eV in RPBE. Each relaxed cell was searched for lower electronic states of that symmetry. A strained one starts from the unstrained structure and magnetic order, so another form may come lower under strain. Dipoles come from the stress less the perfect supercell's, averaged over the defect's own symmetry.", "known_error": "On about 4×4×4 k-points the main method (PBEsol, or RPBE in Fe, Co and Ni) missed 63 measured volumes of solutes and vacancies in elemental metals by just over 25% of their mean size on average, with every clear sign right, which narrowly fails a mark that was set beforehand. It was worst in iron and for both vacancies that were checked, whose contractions came out about twice the measured ones. No compound was checked. The series' departures from straight lines depend on the k-mesh, and are unsure.", "definitions": "Strain and stress are positive in tension. The conventional cell's a lies along x and its b in the plane of x and y, and tensors are listed as xx, yy, zz, yz, xz and xy. The elastic dipole is minus the formation energy's slope in the strain, with the atoms' chemical potentials fixed. The relaxation volume is that energy's slope in the pressure, where 1 Å³ is 6.24 meV/GPa. It's the crystal's change of volume at a fixed number of sites. An atom's listed neighbours are only its nearest, and may leave out bonds that are over about a tenth longer. Under biaxial strain the crystal is a film on the named plane with a free face, and under uniaxial stress a bar along the named direction with free sides, both by linear elasticity.", "notes": [], "host_crystal": {"space_group": "Pm-3m", "a_b_c_Å": {"PBEsol": [2.976, 2.976, 2.976], "r²SCAN": [2.983, 2.983, 2.983], "RPBE": [3.021, 3.021, 3.021]}, "volume_per_atom_Å3": {"PBEsol": 13.18, "r²SCAN": 13.27, "RPBE": 13.79}, "bulk_modulus_GPa": {"PBEsol": 219, "r²SCAN": 221, "RPBE": 194}, "elastic_constants_in_PBEsol_GPa": {"C11": 337, "C12": 160, "C44": 136}}, "structure_in_PBEsol": {"point_group_within_0.04_Å": "m-3m", "in_words": "One Mg has 8 Ru at 2.63 Å, and lies on a site of Al, which in the perfect crystal has 8 neighbours at a mean 2.58 Å.", "nearest_atoms_Å": ["Mg 0.00 0.00 0.00", "Ru -1.52 -1.52 -1.52", "Ru -1.52 -1.52 1.52", "Ru 1.52 -1.52 -1.52", "Ru 1.52 -1.52 1.52", "Ru -1.52 1.52 -1.52", "Ru 1.52 1.52 -1.52", "Ru -1.52 1.52 1.52", "Ru 1.52 1.52 1.52"]}, "Bader_charges_and_volumes_in_PBEsol": "Mg +1.55 e and 4.8 Å³; the perfect host's Al +1.95 e and 5.3 Å³; the perfect host's Ru -1.95 e and 21.1 Å³", "elastic_dipole_eV": {"PBEsol": [3.9, 3.9, 3.9, 0.0, 0.0, 0.0], "r²SCAN": [4.0, 4.0, 4.0, 0.0, 0.0, 0.0], "RPBE": [4.1, 4.1, 4.1, 0.0, 0.0, 0.0]}, "relaxation_volume_Å3": {"PBEsol": 2.9, "r²SCAN": 2.9, "RPBE": 3.4}, "slopes_of_the_formation_energy": {"meV_per_%_of_biaxial_strain": {"(0 0 1)": {"PBEsol": -41, "r²SCAN": -43, "RPBE": -44}}, "meV_per_%_of_strain_under_uniaxial_stress": {"[1 0 0]": {"PBEsol": -14, "r²SCAN": -15, "RPBE": -15}}}, "agreement_of_the_methods": "Each of the defect's volumes and slopes has 3 methods. Of the 3 that aren't close to zero, they agree on every sign, and their range is a median 7% of the largest size.", "series_in_PBEsol": {"hydrostatic_pressure": {"volume_change_%": [-1.5, 0.0, 1.5], "pressure_GPa": [3.41, 0.0, -3.17], "defect": {"change_in_formation_energy_meV": [58, 0, -59], "mean_distance_from_Mg_to_its_8_nearest_Ru_Å": [2.613, 2.628, 2.643]}}, "biaxial_strain_on_(0 0 1)": {"strain_%": [-2.0, -1.0, 0.0, 1.0, 2.0], "stress_GPa": [-7.35, -3.56, 0.0, 3.35, 6.53], "volume_change_per_unit_strain": 1.05, "defect": {"change_in_formation_energy_meV": [70, 38, 0, -44, -94], "mean_distance_from_Mg_to_its_8_nearest_Ru_Å": [2.607, 2.618, 2.628, 2.639, 2.651]}}, "uniaxial_stress_along_[1 0 0]": {"strain_%": [-1.0, 0.0, 1.0], "stress_GPa": [-2.4, 0.0, 2.28], "volume_change_per_unit_strain": 0.36, "defect": {"change_in_formation_energy_meV": [13, 0, -15], "mean_distance_from_Mg_to_its_8_nearest_Ru_Å": [2.625, 2.628, 2.632]}}}, "run_times": ["PBEsol relaxation, in the DFT code (128 atoms): 48 s on 32 vCPUs (Intel Xeon).", "PBEsol relaxation and search for lower states of the perfect supercell, in the DFT code (128 atoms): 69 s on 32 vCPUs (AMD EPYC).", "PBEsol relaxation and search for lower states, in the DFT code (128 atoms): 246 s on 32 vCPUs (Intel Xeon).", "PBEsol relaxations and searches for lower states under strain of the perfect supercell, in the DFT code, 3 runs (128 atoms): 167 to 805 s each on 32 vCPUs (AMD EPYC).", "PBEsol relaxations and searches for lower states under strain, in the DFT code, 3 runs (128 atoms): 498 to 1,502 s each on 32 vCPUs (AMD EPYC, Intel Xeon).", "r²SCAN relaxation and search for lower states of the perfect supercell, in the DFT code (128 atoms): 114 s on 32 vCPUs (AMD EPYC).", "r²SCAN relaxation and search for lower states, in the DFT code (128 atoms): 390 s on 32 vCPUs (Intel Xeon).", "RPBE relaxation and search for lower states of the perfect supercell, in the DFT code (128 atoms): 80 s on 32 vCPUs (AMD EPYC).", "RPBE relaxation and search for lower states, in the DFT code (128 atoms): 161 s on 32 vCPUs (AMD EPYC)."]}